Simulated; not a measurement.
{"formula": "TaNiS5", "space_group": "Cmcm", "property": "surface energy and work function", "of": {"face": "(0 1 0)", "termination": "S, with 4 S at 0.65 Å beneath it as cut"}, "method": {"name": "r²SCAN+rVV10 on a slab", "program": "dft", "known_error": "In our r²SCAN tests, work functions were 0.2 eV too low on average and up to 0.7 (37 faces of 16 crystals), and five elements' mean surface energies within 21% of measurement; compounds' are untested."}, "notes": ["The surface stress is rough: in our test on one face of a metal, it went from 0.8 to 1.9 N/m with the mesh and the thickness.", "Layers, chains or molecules can stay where the learned potential left them, with forces under the limit, so the outer atoms' moves are unsure.", "The cut breaks no bond between nearest neighbours.", "The slab is bare and stoichiometric. A learned potential (PET-OMat) chose its cut and starting positions, from which r²SCAN+rVV10 relaxed it. A reconstruction may have been missed, and no other thickness was tried.", "The values leave out spin–orbit coupling."], "values": {"surface_energy_J_per_m2": 0.17, "cleavage_energy_meV_per_A2": 21.6, "work_function_eV": 6.21, "tensile_surface_stress_averaged_over_directions_N_per_m": 0.1, "outer_atoms_move_out_from_slab_middle_A": {"S": 0.0}}, "structure": {"cell": {"a": 3.301, "b": 12.06, "c": 13.012}, "sites": [["Ni", "4a", 0, 0, 0], ["Ta", "4c", 0, 0.4976, 0.25], ["S", "4c", 0, 0.8445, 0.25], ["S", "8f", 0, 0.1032, 0.1437], ["S", "8f", 0, 0.3995, 0.0739]], "relaxed_in": "r²SCAN+rVV10", "starting_structure": "a guess, made by putting other elements into another crystal's structure, and relaxing or resizing it with learned potentials", "slab": {"atoms": 28, "thickness_A": 12.1, "surface_cell": {"a": 3.3, "b": 13.01, "gamma": 90.0}}}, "ground_state": {"method": "r²SCAN+rVV10", "program": "dft", "energy_above_hull_meV_per_atom": 83, "magnetic_order": "none"}, "run_times": {"this_property": ["The learned potential PET-OMat, first guess at the structure, which DFT may not use (14 atoms): 10 s on 4 vCPUs (Intel Xeon).", "The learned potential PET-OMat, screening and relaxations of candidate slabs, 2 runs (at most 112 atoms): 5.8 min (1 face) and 12 min (15 faces) on 16 vCPUs (AMD EPYC).", "r²SCAN+rVV10 relaxation in a fixed cell, 3 runs (cell with vacuum): from 17 s (28 atoms, 33 k-points, 4 steps) to 9.7 min (112 atoms, 12 k-points, 25 steps) on 16 vCPUs, summing to 13 min.", "r²SCAN+rVV10 single point, 6 runs: from 17 s (14 atoms, 935 k-points) to 3.4 min (112 atoms, 27 k-points, cell with vacuum) on 16 vCPUs, summing to 10 min.", "Together these used 11 vCPU-hours.", "These runs were for 3 cuts of its faces together."]}}